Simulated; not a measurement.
{"material": "monolayer MoTe₂ on W(110)", "family": "contacts to monolayer semiconductors", "design": {"channel": "MoTe2", "contact": "W", "face": null}, "system": "monolayer MoTe₂ on W(110)", "channel": "MoTe₂", "contact": "W", "contact_structure": "bcc", "contact_face": "(110)", "method": "One unstrained sheet on a slab of the contact, relaxed in r²SCAN+rVV10 by our DFT code, with 0.1 eV of Gaussian smearing, from a structure that the learned potential PET-MAD had chosen and relaxed. The free sheet's HSE06 band edges, with spin–orbit shifts from r²SCAN in VASP, are placed by the electrostatic potential at the sheet's innermost atoms. The values are the cells' weighted mean.", "check_against_measurements": {"summary": "Against published spectra of 18 monolayers on clean conductors (such as those of Bruix et al.), hole barriers were 0.20 eV off (root mean square, and 0.64 at worst), and the change from one channel to another 0.13 eV off, while three monolayer transistors' electron barriers (Xing et al. and Liu et al.) were 0.16 to 0.63 eV under the calculated ones. The change from one contact to another is much less sure: in those spectra it was 0.23 eV off, no better than predicting no change (0.20), and in devices, mostly of thicker flakes that were calculated as one sheet, it was 0.34 eV off against 0.42, a gain that rests on one laboratory's series, with only 5 of 14 large calculated changes measured at half their size or more. One more measured contact gave no result, as its relaxation didn't settle. A later comparison, with one spectrum each of MoSSe, WSSe, PtTe₂, phosphorene, arsenene and PbI₂ (such as that of Sakano et al.), was worse: their hole barriers were 0.38 eV off (0.73 for phosphorene), and a change of channel 0.41 eV, against 0.73 for predicting none. Beyond those, only the dichalcogenides of Mo and W, PtSe₂, InSe and GaSe were compared. The other properties, the metallic compounds and most of the other contacts weren't.", "properties": {"electron barrier": {"bar": "missed, with an error of 0.23 eV in a change of contact in spectra, against 0.20 for predicting no change, though it met the bar in devices and, over all the spectra, for a change of channel", "least_change_taken_as_resolved": "0.45 eV"}, "hole barrier": {"bar": "missed, with an error of 0.23 eV in a change of contact in spectra, against 0.20 for predicting no change, though it met the bar in devices and, over all the spectra, for a change of channel", "least_change_taken_as_resolved": "0.45 eV"}}, "failed": {"a barrier's change between two contacts, against spectra": "an error in a change of 0.23 eV, against a bar of 0.40 and 0.20 for predicting no change, though it beat that against devices"}}, "limits": "This is an ideal, clean and static contact to an undoped sheet, unlike a metal that is evaporated straight onto one. The free sheet's edges are moved rigidly, which leaves out the contact's screening of the gap and the mixing of their states. Barriers read from transistors can be far lower. Only pure Fe, Co and Ni have spin, and no charge density wave is looked for, though a contact's free top layer can relax into one. The sheet can shift one thin slab's work function by up to about 0.3 eV.", "caution": "Some of these results are doubtful; see the notes after them.", "definitions": "The electron barrier is the sheet's conduction edge less the Fermi level, and the hole barrier the Fermi level less its valence edge. The spacing is between the two facing planes of atoms. The work of separation parts the two without letting either relax.", "free_sheet": {"structure": "2H", "lattice_A": [3.539, 3.539], "ionisation_energy_eV": 5.079, "electron_affinity_eV": 3.703}, "values": {"electron_barrier_eV": 0.666, "hole_barrier_eV": 0.71, "work_function_of_slab_underside_eV": 5.101, "vacuum_level_change_on_adding_sheet_eV": -0.835, "rigid_work_of_separation_J_per_m2": 1.524, "spacing_between_outer_planes_A": 2.645}, "cells": [{"contact_thickness": "4 planes", "contact_strains": [-0.0106, -0.0305], "area_A2": 54.23, "weight": 0.5, "values": {"electron_barrier_eV": 0.667, "hole_barrier_eV": 0.709, "work_function_of_slab_underside_eV": 5.114, "vacuum_level_change_on_adding_sheet_eV": -0.845, "rigid_work_of_separation_J_per_m2": 1.52, "spacing_between_outer_planes_A": 2.641}, "largest_force_eV_per_A": 0.025, "structure_from_learned_potential": {"cell_A": [[-0.0, 6.129, 0.0], [-8.847, -3.065, 0.0], [0.0, 0.0, 26.995]], "symbols": ["Mo", "Te", "Te", "Mo", "Te", "Te", "Mo", "Te", "Te", "Mo", "Te", "Te", "Mo", "Te", "Te", "W", "W", "W", "W", "W", "W", "W", "W", "W", "W", "W", "W", "W", "W", "W", "W", "W", "W", "W", "W", "W", "W", "W", "W", "W", "W", "W", "W", "W", "W", "W", "W"], "positions_A": [[-8.566, 3.928, 18.118], [-8.591, 6.173, 19.763], [-8.592, 6.159, 16.517], [-5.056, 4.013, 18.137], [-4.988, 6.172, 19.846], [-4.978, 6.152, 16.425], [-6.717, 7.35, 18.113], [-6.8, 9.241, 19.995], [-6.8, 9.255, 16.108], [-1.668, 4.247, 18.114], [-1.492, 6.186, 19.96], [-1.492, 6.194, 16.155], [-3.151, 7.282, 18.132], [-3.282, 9.257, 19.956], [-3.284, 9.244, 16.218], [-6.637, -1.527, 13.688], [-4.451, 0.002, 13.734], [-6.639, 1.548, 13.701], [-0.003, 0.005, 13.697], [-2.212, 1.537, 13.712], [-4.413, 3.067, 13.688], [0.014, 3.068, 13.757], [-2.208, 4.608, 13.724], [-6.635, 3.065, 11.477], [-4.424, -1.532, 11.477], [-6.635, 0.0, 11.477], [0.0, 4.597, 11.477], [-2.212, 0.0, 11.477], [-4.424, 1.532, 11.477], [0.0, 1.532, 11.477], [-2.212, 3.065, 11.477], [-6.635, 1.532, 9.203], [-4.424, 3.065, 9.203], [-6.635, -1.532, 9.203], [0.0, 3.065, 9.203], [-2.212, 4.597, 9.203], [-4.424, 0.0, 9.203], [0.0, 0.0, 9.203], [-2.212, 1.532, 9.203], [-6.635, 0.0, 7.0], [-4.424, 1.532, 7.0], [-6.635, 3.065, 7.0], [0.0, 1.532, 7.0], [-2.212, 3.065, 7.0], [-4.424, -1.532, 7.0], [0.0, 4.597, 7.0], [-2.212, 0.0, 7.0]]}, "structure_after_dft": {"cell_A": [[-0.0, 6.129, 0.0], [-8.847, -3.065, 0.0], [0.0, 0.0, 26.995]], "symbols": ["Mo", "Te", "Te", "Mo", "Te", "Te", "Mo", "Te", "Te", "Mo", "Te", "Te", "Mo", "Te", "Te", "W", "W", "W", "W", "W", "W", "W", "W", "W", "W", "W", "W", "W", "W", "W", "W", "W", "W", "W", "W", "W", "W", "W", "W", "W", "W", "W", "W", "W", "W", "W", "W"], "positions_A": [[-8.614, 4.457, 18.19], [-8.606, 6.562, 19.886], [-8.629, 6.49, 16.406], [-5.07, 4.492, 18.212], [-5.078, 6.567, 19.944], [-5.003, 6.49, 16.378], [-6.805, 7.594, 18.093], [-6.838, 9.582, 19.968], [-6.835, 9.682, 16.298], [-1.588, 4.506, 18.115], [-1.537, 6.508, 19.964], [-1.483, 6.564, 16.273], [-3.27, 7.548, 18.174], [-3.283, 9.596, 19.96], [-3.392, 9.57, 16.327], [-6.638, -1.586, 13.722], [-4.436, 0.014, 13.709], [-6.63, 1.53, 13.655], [-0.005, -0.002, 13.69], [-2.197, 1.507, 13.697], [-4.406, 3.072, 13.716], [0.007, 3.087, 13.709], [-2.218, 4.59, 13.666], [-6.635, 3.065, 11.465], [-4.424, -1.532, 11.465], [-6.635, 0.0, 11.465], [0.0, 4.597, 11.465], [-2.212, 0.0, 11.465], [-4.424, 1.532, 11.465], [0.0, 1.532, 11.465], [-2.212, 3.065, 11.465], [-6.635, 1.532, 9.196], [-4.424, 3.065, 9.196], [-6.635, -1.532, 9.196], [0.0, 3.065, 9.196], [-2.212, 4.597, 9.196], [-4.424, 0.0, 9.196], [0.0, 0.0, 9.196], [-2.212, 1.532, 9.196], [-6.635, 0.0, 6.99], [-4.424, 1.532, 6.99], [-6.635, 3.065, 6.99], [0.0, 1.532, 6.99], [-2.212, 3.065, 6.99], [-4.424, -1.532, 6.99], [0.0, 4.597, 6.99], [-2.212, 0.0, 6.99]]}}, {"contact_thickness": "5 planes", "contact_strains": [-0.0106, -0.0305], "area_A2": 54.23, "weight": 0.5, "values": {"electron_barrier_eV": 0.664, "hole_barrier_eV": 0.712, "work_function_of_slab_underside_eV": 5.088, "vacuum_level_change_on_adding_sheet_eV": -0.825, "rigid_work_of_separation_J_per_m2": 1.528, "spacing_between_outer_planes_A": 2.65}, "largest_force_eV_per_A": 0.022, "structure_from_learned_potential": {"cell_A": [[-0.0, 6.129, 0.0], [-8.847, -3.065, 0.0], [0.0, 0.0, 29.278]], "symbols": ["Mo", "Te", "Te", "Mo", "Te", "Te", "Mo", "Te", "Te", "Mo", "Te", "Te", "Mo", "Te", "Te", "W", "W", "W", "W", "W", "W", "W", "W", "W", "W", "W", "W", "W", "W", "W", "W", "W", "W", "W", "W", "W", "W", "W", "W", "W", "W", "W", "W", "W", "W", "W", "W", "W", "W", "W", "W", "W", "W", "W", "W"], "positions_A": [[-7.22, -0.605, 20.415], [-7.16, 1.567, 22.115], [-7.152, 1.55, 18.722], [-3.834, -0.356, 20.398], [-3.659, 1.587, 22.241], [-3.66, 1.592, 18.444], [-5.312, 2.687, 20.411], [-5.448, 4.653, 22.24], [-5.446, 4.643, 18.488], [-0.059, -0.312, 20.395], [-0.122, 1.576, 22.278], [-0.121, 1.59, 18.388], [-1.886, 2.4, 20.401], [-1.916, 4.638, 22.053], [-1.919, 4.624, 18.792], [-6.627, -1.528, 15.97], [-4.419, 0.011, 16.005], [-6.661, 1.535, 16.019], [-0.002, 0.016, 15.981], [-2.214, 1.538, 15.977], [-4.424, 3.072, 15.996], [-0.0, 3.071, 15.969], [-2.195, 4.601, 16.036], [-6.635, 3.065, 13.76], [-4.424, -1.532, 13.76], [-6.635, 0.0, 13.76], [0.0, 4.597, 13.76], [-2.212, 0.0, 13.76], [-4.424, 1.532, 13.76], [0.0, 1.532, 13.76], [-2.212, 3.065, 13.76], [-6.635, 1.532, 11.475], [-4.424, 3.065, 11.475], [-6.635, -1.532, 11.475], [0.0, 3.065, 11.475], [-2.212, 4.597, 11.475], [-4.424, 0.0, 11.475], [0.0, 0.0, 11.475], [-2.212, 1.532, 11.475], [-6.635, 0.0, 9.202], [-4.424, 1.532, 9.202], [-6.635, 3.065, 9.202], [0.0, 1.532, 9.202], [-2.212, 3.065, 9.202], [-4.424, -1.532, 9.202], [0.0, 4.597, 9.202], [-2.212, 0.0, 9.202], [-6.635, -1.532, 7.0], [-4.424, 0.0, 7.0], [-6.635, 1.532, 7.0], [0.0, 0.0, 7.0], [-2.212, 1.532, 7.0], [-4.424, 3.065, 7.0], [0.0, 3.065, 7.0], [-2.212, 4.597, 7.0]]}, "structure_after_dft": {"cell_A": [[-0.0, 6.129, 0.0], [-8.847, -3.065, 0.0], [0.0, 0.0, 29.278]], "symbols": ["Mo", "Te", "Te", "Mo", "Te", "Te", "Mo", "Te", "Te", "Mo", "Te", "Te", "Mo", "Te", "Te", "W", "W", "W", "W", "W", "W", "W", "W", "W", "W", "W", "W", "W", "W", "W", "W", "W", "W", "W", "W", "W", "W", "W", "W", "W", "W", "W", "W", "W", "W", "W", "W", "W", "W", "W", "W", "W", "W", "W", "W"], "positions_A": [[-7.533, -0.082, 20.491], [-7.533, 1.982, 22.246], [-7.426, 1.916, 18.646], [-4.033, -0.048, 20.383], [-3.976, 1.94, 22.254], [-3.97, 2.031, 18.575], [-5.732, 2.98, 20.491], [-5.731, 5.046, 22.246], [-5.837, 4.982, 18.646], [-0.385, -0.05, 20.381], [-0.439, 1.939, 22.253], [-0.448, 2.029, 18.57], [-2.207, 2.943, 20.468], [-2.209, 5.056, 22.155], [-2.21, 4.981, 18.693], [-6.618, -1.517, 15.998], [-4.426, -0.001, 15.939], [-6.652, 1.547, 15.997], [0.004, -0.002, 15.94], [-2.212, 1.533, 15.948], [-4.414, 3.026, 16.0], [-0.01, 3.025, 15.995], [-2.212, 4.624, 15.993], [-6.635, 3.065, 13.74], [-4.424, -1.532, 13.74], [-6.635, 0.0, 13.74], [0.0, 4.597, 13.74], [-2.212, 0.0, 13.74], [-4.424, 1.532, 13.74], [0.0, 1.532, 13.74], [-2.212, 3.065, 13.74], [-6.635, 1.532, 11.475], [-4.424, 3.065, 11.475], [-6.635, -1.532, 11.475], [0.0, 3.065, 11.475], [-2.212, 4.597, 11.475], [-4.424, 0.0, 11.475], [0.0, 0.0, 11.475], [-2.212, 1.532, 11.475], [-6.635, 0.0, 9.203], [-4.424, 1.532, 9.203], [-6.635, 3.065, 9.203], [0.0, 1.532, 9.203], [-2.212, 3.065, 9.203], [-4.424, -1.532, 9.203], [0.0, 4.597, 9.203], [-2.212, 0.0, 9.203], [-6.635, -1.532, 6.994], [-4.424, 0.0, 6.994], [-6.635, 1.532, 6.994], [0.0, 0.0, 6.994], [-2.212, 1.532, 6.994], [-4.424, 3.065, 6.994], [0.0, 3.065, 6.994], [-2.212, 4.597, 6.994]]}}], "notes_on_the_results": {"notes": ["the sheet is chemically bound, by over 1 J/m², so mixed states may lie in its gap, and the barriers only say where the free sheet's edges would lie"]}, "run_times": ["starting structure from the learned potential PET-MAD, 2 runs (47 to 55 atoms): 39 to 43 s each on 16 vCPUs (AMD EPYC).", "r²SCAN+rVV10 relaxation in our DFT code, 2 runs (47 to 55 atoms): 682 to 812 s each on 16 vCPUs (AMD EPYC, Intel Xeon).", "r²SCAN+rVV10 single point in our DFT code, 2 runs (47 to 55 atoms): 112 to 128 s each on 16 vCPUs (AMD EPYC).", "r²SCAN+rVV10 single points on the whole and its two parts in our DFT code, 2 runs (47 to 55 atoms): 125 to 154 s each on 16 vCPUs (AMD EPYC)."]}